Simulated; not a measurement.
{"series": "recombinative desorption, as the site's atoms change (reaction: H* + H* → H₂(g); crystal: Si; face: (001)-2×1; cover of the other sites: H; site: the two atoms of one dimer)", "what_changes": "the site's atoms", "about": "These values are gathered from the members' own records, and the series may have further members that aren't given here. A pair of members is compared in the methods that have both. The methods disagree on it if two put it in opposite orders, each by more than any stated margin, and it's otherwise too close to tell if one is within that margin. Signs are counted likewise. A percentage is null where the mean size is within the margin. Agreement between methods doesn't show that they're right.", "quantities": [{"quantity": "the barrier from the lowest earlier minimum on the surface to the saddle, in eV", "methods_and_checks": ["Plane-wave PAW DFT on slabs in the DFT code, with no zero-point terms. A learned potential proposed the structures, r²SCAN+rVV10 converged them, and any other method is a single point on those. This sort of step missed our check against measurements. Against 6 measured barriers to the desorption of H₂ from Si, Ge and diamond, and of HCl and HBr from Ge, with zero-point terms added and the lowest of our mechanisms for each, r²SCAN+rVV10 was off by 0.33 eV on average (15% of their mean size), and too high in 4. On the same structures the error was 0.34 eV (15%) in HSE06-D3(BJ), 0.43 eV (19%) in rev-vdW-DF2, 0.49 eV (21%) in RPBE. Of 8 differences over 0.3 eV between those cases, r²SCAN+rVV10 had the right sign in 8, and was off by 0.63 eV (39%) on average. Most of the references rest on desorption peaks with an assumed prefactor, and are uncertain by about 15%. The largest misses, on diamond, are each for one mechanism. RPBE has no dispersion term, so can put a state that dispersion binds, as it does a large adsorbed molecule, far too high. The methods' agreement is therefore also counted without it. A value “on a cluster” is a hybrid's on the slab, corrected to the named method on a cluster that is cut from it, and so isn't independent of that hybrid's."], "members": [{"member": "at the two atoms of one dimer (Ge–H and Ge–H)", "r²SCAN+rVV10": 2.28, "CCSD(T) on a cluster": 2.55, "HSE06-D3(BJ)": 2.3, "rev-vdW-DF2": 2.04, "RPBE": 2.08, "ωB97M-V": 2.6}, {"member": "at the two atoms of one dimer (Si–H and C–H)", "r²SCAN+rVV10": 3.03, "CCSD(T) on a cluster": 3.28, "HSE06-D3(BJ)": 3.05, "rev-vdW-DF2": 2.91, "RPBE": 2.93, "ωB97M-V": 3.28}, {"member": "at the two atoms of one dimer (Si–H and Ge–H)", "note": "Its own record lists a doubt.", "r²SCAN+rVV10": 2.28, "CCSD(T) on a cluster": 2.54, "HSE06-D3(BJ)": 2.28, "rev-vdW-DF2": 2.07, "RPBE": 2.09, "ωB97M-V": 2.53}, {"member": "at the two atoms of one dimer (Si–H and Si–H)", "r²SCAN+rVV10": 2.69, "CCSD(T) on a cluster": 2.88, "HSE06-D3(BJ)": 2.65, "rev-vdW-DF2": 2.52, "RPBE": 2.54, "ωB97M-V on a cluster": 2.86}, {"member": "at the two atoms of one dimer (Si–H and Sn–H)", "note": "Its own record lists a doubt.", "r²SCAN+rVV10": 1.86, "CCSD(T) on a cluster": 2.05, "HSE06-D3(BJ)": 1.88, "rev-vdW-DF2": 1.65, "RPBE": 1.67, "ωB97M-V on a cluster": 2.08}], "agreement": {"margin": 0.03, "all methods but CCSD(T) on a cluster and RPBE and ωB97M-V on a cluster": {"on_each_member's_sign": {"agree": 5, "disagree": 0}, "on_each_pair's_order": {"agree": 9, "disagree": 0, "too_close_to_tell": 1}}, "all methods": {"on_each_member's_sign": {"agree": 5, "disagree": 0}, "on_each_pair's_order": {"agree": 9, "disagree": 0, "too_close_to_tell": 1}}, "HSE06-D3(BJ) against r²SCAN+rVV10": {"on_each_member's_sign": {"agree": 5, "disagree": 0}, "on_each_pair's_order": {"agree": 9, "disagree": 0, "too_close_to_tell": 1}, "mean_difference": 0.004, "mean_absolute_difference_as_percent_of_the_mean_size": 0.8, "mean_absolute_difference_in_changes_between_members_as_percent_of_their_mean_size": 5.1}, "rev-vdW-DF2 against r²SCAN+rVV10": {"on_each_member's_sign": {"agree": 5, "disagree": 0}, "on_each_pair's_order": {"agree": 9, "disagree": 0, "too_close_to_tell": 1}, "mean_difference": -0.19, "mean_absolute_difference_as_percent_of_the_mean_size": 7.8, "mean_absolute_difference_in_changes_between_members_as_percent_of_their_mean_size": 10.2}, "ωB97M-V against r²SCAN+rVV10": {"on_each_member's_sign": {"agree": 3, "disagree": 0}, "on_each_pair's_order": {"agree": 2, "disagree": 0, "too_close_to_tell": 1}, "mean_difference": 0.273, "mean_absolute_difference_as_percent_of_the_mean_size": 10.8, "mean_absolute_difference_in_changes_between_members_as_percent_of_their_mean_size": 9.3}, "CCSD(T) on a cluster against r²SCAN+rVV10": {"on_each_member's_sign": {"agree": 5, "disagree": 0}, "on_each_pair's_order": {"agree": 9, "disagree": 0, "too_close_to_tell": 1}, "mean_difference": 0.232, "mean_absolute_difference_as_percent_of_the_mean_size": 9.6, "mean_absolute_difference_in_changes_between_members_as_percent_of_their_mean_size": 8.4}, "RPBE against r²SCAN+rVV10": {"on_each_member's_sign": {"agree": 5, "disagree": 0}, "on_each_pair's_order": {"agree": 9, "disagree": 0, "too_close_to_tell": 1}, "mean_difference": -0.166, "mean_absolute_difference_as_percent_of_the_mean_size": 6.8, "mean_absolute_difference_in_changes_between_members_as_percent_of_their_mean_size": 8.7}, "ωB97M-V on a cluster against r²SCAN+rVV10": {"on_each_member's_sign": {"agree": 2, "disagree": 0}, "on_each_pair's_order": {"agree": 1, "disagree": 0}, "mean_difference": 0.195, "mean_absolute_difference_as_percent_of_the_mean_size": 8.6, "mean_absolute_difference_in_changes_between_members_as_percent_of_their_mean_size": 6.0}}}, {"quantity": "the largest rise on the whole way from the reactants to the products, any desorption included, in eV", "methods_and_checks": ["Plane-wave PAW DFT on slabs in the DFT code, with no zero-point terms. A learned potential proposed the structures, r²SCAN+rVV10 converged them, and any other method is a single point on those. This sort of step missed our check against measurements. Against 6 measured barriers to the desorption of H₂ from Si, Ge and diamond, and of HCl and HBr from Ge, with zero-point terms added and the lowest of our mechanisms for each, r²SCAN+rVV10 was off by 0.33 eV on average (15% of their mean size), and too high in 4. On the same structures the error was 0.34 eV (15%) in HSE06-D3(BJ), 0.43 eV (19%) in rev-vdW-DF2, 0.49 eV (21%) in RPBE. Of 8 differences over 0.3 eV between those cases, r²SCAN+rVV10 had the right sign in 8, and was off by 0.63 eV (39%) on average. Most of the references rest on desorption peaks with an assumed prefactor, and are uncertain by about 15%. The largest misses, on diamond, are each for one mechanism. RPBE has no dispersion term, so can put a state that dispersion binds, as it does a large adsorbed molecule, far too high. The methods' agreement is therefore also counted without it. A value “on a cluster” is a hybrid's on the slab, corrected to the named method on a cluster that is cut from it, and so isn't independent of that hybrid's."], "members": [{"member": "at the two atoms of one dimer (Ge–H and Ge–H)", "r²SCAN+rVV10": 2.28, "CCSD(T) on a cluster": 2.55, "HSE06-D3(BJ)": 2.3, "rev-vdW-DF2": 2.04, "RPBE": 2.08, "ωB97M-V": 2.6}, {"member": "at the two atoms of one dimer (Si–H and C–H)", "r²SCAN+rVV10": 3.03, "CCSD(T) on a cluster": 3.28, "HSE06-D3(BJ)": 3.05, "rev-vdW-DF2": 2.91, "RPBE": 2.93, "ωB97M-V": 3.28}, {"member": "at the two atoms of one dimer (Si–H and Ge–H)", "note": "Its own record lists a doubt.", "r²SCAN+rVV10": 2.28, "CCSD(T) on a cluster": 2.54, "HSE06-D3(BJ)": 2.28, "rev-vdW-DF2": 2.07, "RPBE": 2.09, "ωB97M-V": 2.53}, {"member": "at the two atoms of one dimer (Si–H and Si–H)", "r²SCAN+rVV10": 2.69, "CCSD(T) on a cluster": 2.88, "HSE06-D3(BJ)": 2.65, "rev-vdW-DF2": 2.52, "RPBE": 2.54, "ωB97M-V on a cluster": 2.86}, {"member": "at the two atoms of one dimer (Si–H and Sn–H)", "note": "Its own record lists a doubt.", "r²SCAN+rVV10": 1.86, "CCSD(T) on a cluster": 2.05, "HSE06-D3(BJ)": 1.88, "rev-vdW-DF2": 1.65, "RPBE": 1.67, "ωB97M-V on a cluster": 2.08}], "agreement": {"margin": 0.03, "all methods but CCSD(T) on a cluster and RPBE and ωB97M-V on a cluster": {"on_each_member's_sign": {"agree": 5, "disagree": 0}, "on_each_pair's_order": {"agree": 9, "disagree": 0, "too_close_to_tell": 1}}, "all methods": {"on_each_member's_sign": {"agree": 5, "disagree": 0}, "on_each_pair's_order": {"agree": 9, "disagree": 0, "too_close_to_tell": 1}}, "HSE06-D3(BJ) against r²SCAN+rVV10": {"on_each_member's_sign": {"agree": 5, "disagree": 0}, "on_each_pair's_order": {"agree": 9, "disagree": 0, "too_close_to_tell": 1}, "mean_difference": 0.004, "mean_absolute_difference_as_percent_of_the_mean_size": 0.8, "mean_absolute_difference_in_changes_between_members_as_percent_of_their_mean_size": 5.1}, "rev-vdW-DF2 against r²SCAN+rVV10": {"on_each_member's_sign": {"agree": 5, "disagree": 0}, "on_each_pair's_order": {"agree": 9, "disagree": 0, "too_close_to_tell": 1}, "mean_difference": -0.19, "mean_absolute_difference_as_percent_of_the_mean_size": 7.8, "mean_absolute_difference_in_changes_between_members_as_percent_of_their_mean_size": 10.2}, "ωB97M-V against r²SCAN+rVV10": {"on_each_member's_sign": {"agree": 3, "disagree": 0}, "on_each_pair's_order": {"agree": 2, "disagree": 0, "too_close_to_tell": 1}, "mean_difference": 0.273, "mean_absolute_difference_as_percent_of_the_mean_size": 10.8, "mean_absolute_difference_in_changes_between_members_as_percent_of_their_mean_size": 9.3}, "CCSD(T) on a cluster against r²SCAN+rVV10": {"on_each_member's_sign": {"agree": 5, "disagree": 0}, "on_each_pair's_order": {"agree": 9, "disagree": 0, "too_close_to_tell": 1}, "mean_difference": 0.232, "mean_absolute_difference_as_percent_of_the_mean_size": 9.6, "mean_absolute_difference_in_changes_between_members_as_percent_of_their_mean_size": 8.4}, "RPBE against r²SCAN+rVV10": {"on_each_member's_sign": {"agree": 5, "disagree": 0}, "on_each_pair's_order": {"agree": 9, "disagree": 0, "too_close_to_tell": 1}, "mean_difference": -0.166, "mean_absolute_difference_as_percent_of_the_mean_size": 6.8, "mean_absolute_difference_in_changes_between_members_as_percent_of_their_mean_size": 8.7}, "ωB97M-V on a cluster against r²SCAN+rVV10": {"on_each_member's_sign": {"agree": 2, "disagree": 0}, "on_each_pair's_order": {"agree": 1, "disagree": 0}, "mean_difference": 0.195, "mean_absolute_difference_as_percent_of_the_mean_size": 8.6, "mean_absolute_difference_in_changes_between_members_as_percent_of_their_mean_size": 6.0}}}, {"quantity": "the reaction energy, in eV", "methods_and_checks": ["Plane-wave PAW DFT on slabs in the DFT code, with no zero-point terms. A learned potential proposed the structures, r²SCAN+rVV10 converged them, and any other method is a single point on those. This sort of step missed our check against measurements. Against 6 measured barriers to the desorption of H₂ from Si, Ge and diamond, and of HCl and HBr from Ge, with zero-point terms added and the lowest of our mechanisms for each, r²SCAN+rVV10 was off by 0.33 eV on average (15% of their mean size), and too high in 4. On the same structures the error was 0.34 eV (15%) in HSE06-D3(BJ), 0.43 eV (19%) in rev-vdW-DF2, 0.49 eV (21%) in RPBE. Of 8 differences over 0.3 eV between those cases, r²SCAN+rVV10 had the right sign in 8, and was off by 0.63 eV (39%) on average. Most of the references rest on desorption peaks with an assumed prefactor, and are uncertain by about 15%. The largest misses, on diamond, are each for one mechanism. RPBE has no dispersion term, so can put a state that dispersion binds, as it does a large adsorbed molecule, far too high. The methods' agreement is therefore also counted without it. A value “on a cluster” is a hybrid's on the slab, corrected to the named method on a cluster that is cut from it, and so isn't independent of that hybrid's."], "members": [{"member": "at the two atoms of one dimer (Ge–H and Ge–H)", "r²SCAN+rVV10": 1.54, "CCSD(T) on a cluster": 1.6, "HSE06-D3(BJ)": 1.54, "rev-vdW-DF2": 1.17, "RPBE": 1.03, "ωB97M-V": 1.69}, {"member": "at the two atoms of one dimer (Si–H and C–H)", "r²SCAN+rVV10": 2.28, "CCSD(T) on a cluster": 2.29, "HSE06-D3(BJ)": 2.39, "rev-vdW-DF2": 2.08, "RPBE": 1.99, "ωB97M-V": 2.45}, {"member": "at the two atoms of one dimer (Si–H and Ge–H)", "note": "Its own record lists a doubt.", "r²SCAN+rVV10": 1.84, "CCSD(T) on a cluster": 1.92, "HSE06-D3(BJ)": 1.83, "rev-vdW-DF2": 1.52, "RPBE": 1.39, "ωB97M-V": 2.0}, {"member": "at the two atoms of one dimer (Si–H and Si–H)", "r²SCAN+rVV10": 2.23, "CCSD(T) on a cluster": 2.19, "HSE06-D3(BJ)": 2.2, "rev-vdW-DF2": 1.97, "RPBE": 1.85, "ωB97M-V on a cluster": 2.31}, {"member": "at the two atoms of one dimer (Si–H and Sn–H)", "note": "Its own record lists a doubt.", "r²SCAN+rVV10": 1.5, "CCSD(T) on a cluster": 1.49, "HSE06-D3(BJ)": 1.48, "rev-vdW-DF2": 1.17, "RPBE": 1.04, "ωB97M-V on a cluster": 1.62}], "agreement": {"margin": 0.03, "all methods but CCSD(T) on a cluster and RPBE and ωB97M-V on a cluster": {"on_each_member's_sign": {"agree": 5, "disagree": 0}, "on_each_pair's_order": {"agree": 9, "disagree": 0, "too_close_to_tell": 1}}, "all methods": {"on_each_member's_sign": {"agree": 5, "disagree": 0}, "on_each_pair's_order": {"agree": 9, "disagree": 0, "too_close_to_tell": 1}}, "HSE06-D3(BJ) against r²SCAN+rVV10": {"on_each_member's_sign": {"agree": 5, "disagree": 0}, "on_each_pair's_order": {"agree": 10, "disagree": 0}, "mean_difference": 0.01, "mean_absolute_difference_as_percent_of_the_mean_size": 1.8, "mean_absolute_difference_in_changes_between_members_as_percent_of_their_mean_size": 13.3}, "rev-vdW-DF2 against r²SCAN+rVV10": {"on_each_member's_sign": {"agree": 5, "disagree": 0}, "on_each_pair's_order": {"agree": 9, "disagree": 0, "too_close_to_tell": 1}, "mean_difference": -0.296, "mean_absolute_difference_as_percent_of_the_mean_size": 15.8, "mean_absolute_difference_in_changes_between_members_as_percent_of_their_mean_size": 18.2}, "ωB97M-V against r²SCAN+rVV10": {"on_each_member's_sign": {"agree": 3, "disagree": 0}, "on_each_pair's_order": {"agree": 3, "disagree": 0}, "mean_difference": 0.16, "mean_absolute_difference_as_percent_of_the_mean_size": 8.5, "mean_absolute_difference_in_changes_between_members_as_percent_of_their_mean_size": 2.7}, "CCSD(T) on a cluster against r²SCAN+rVV10": {"on_each_member's_sign": {"agree": 5, "disagree": 0}, "on_each_pair's_order": {"agree": 10, "disagree": 0}, "mean_difference": 0.02, "mean_absolute_difference_as_percent_of_the_mean_size": 2.1, "mean_absolute_difference_in_changes_between_members_as_percent_of_their_mean_size": 13.8}, "RPBE against r²SCAN+rVV10": {"on_each_member's_sign": {"agree": 5, "disagree": 0}, "on_each_pair's_order": {"agree": 9, "disagree": 0, "too_close_to_tell": 1}, "mean_difference": -0.418, "mean_absolute_difference_as_percent_of_the_mean_size": 22.3, "mean_absolute_difference_in_changes_between_members_as_percent_of_their_mean_size": 23.1}, "ωB97M-V on a cluster against r²SCAN+rVV10": {"on_each_member's_sign": {"agree": 2, "disagree": 0}, "on_each_pair's_order": {"agree": 1, "disagree": 0}, "mean_difference": 0.1, "mean_absolute_difference_as_percent_of_the_mean_size": 5.4, "mean_absolute_difference_in_changes_between_members_as_percent_of_their_mean_size": 5.5}}}]}